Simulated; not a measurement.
{"formula": "Ni2PtSi", "space_group": "I4/mcm", "property": "band gap", "method": {"name": "HSE06, without phonons or spin–orbit coupling, but for the values that name the coupling", "program": "dft", "known_error": "In our tests HSE06 closed several narrow gaps, of up to 0.3 eV, and an optical one of 0.75 eV. A zero can also be false where the real crystal has a lower symmetry."}, "values": {"band_gap_eV": 0.0, "band_gap_with_spin_orbit_eV": 0.0}, "structure": {"cell": {"a": 5.056, "c": 7.481}, "sites": [["Ni", "8h", 0.1883, 0.6883, 0], ["Pt", "4a", 0, 0, 0.25], ["Si", "4b", 0, 0.5, 0.25]], "relaxed_in": "r²SCAN", "starting_structure": "a calculated one, made by putting other elements into a structure from the Materials Project or the Crystallography Open Database and relaxing it with the learned potential PET-OMat"}, "ground_state": {"method": "r²SCAN", "program": "dft", "energy_above_hull_meV_per_atom": 19, "band_gap_eV": 0.0, "band_gap_with_spin_orbit_eV": 0.0, "magnetic_order": "none"}, "notes_on_the_results": {"notes": ["The valence and conduction bands overlap, by at least 0.60 eV.", "When HSE06 is made self-consistent with spin–orbit coupling, any gap is still under 0.05 eV."]}, "run_times": {"this_property": ["HSE06 single point with band energies (8 atoms, 6×6×6 k-mesh, bands at 9 k-points): 3.0 min on 16 vCPUs (AMD EPYC).", "HSE06+SOC single point with band energies (8 atoms, 6×6×6 k-mesh, bands at 3 k-points): 3.0 min on 16 vCPUs (Intel Xeon).", "Together these used 96 vCPU-minutes."]}}